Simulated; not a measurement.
{"formula": "YbMnSi2O7", "space_group": "C2", "property": "electric field gradients and quadrupole couplings", "method": {"name": "r²SCAN+U (U = 1.7 eV on Mn)", "program": "dft", "known_error": "In our tests on 74 crystals, none a known magnet or with a U, 83 quadrupole couplings lay typically 10% from the measured ones, but small ones can be far off, and in four salts with nearly degenerate d orbitals Fe's Mössbauer splittings were mostly 1.6 to 3 times too large."}, "notes": ["The gradients are for atoms at rest. Vzz is the tensor's principal value of largest size. A coupling is the size of eQVzz/h, for the isotope's tabulated quadrupole moment Q (Stone, IAEA, INDC(NDS)-0833, 2021). A site's number counts its element's sites in the structure's order.", "Spin–orbit coupling is left out, which can move the gradients at and beside Yb. In our tests it moved some heavy elements' by next to nothing, and Bi's in Bi₂Se₃ by over half.", "The gradients are those of the magnetic state, whose order, uneven filling of the orbitals or slight distortion can give a site a gradient or an asymmetry that the structure's symmetry forbids. Where it makes a site's atoms differ, the largest is given. An NQR line leaves out the hyperfine field of that order, which would split it.", "The remaining notes are on the crystal's structure and ground state.", "r²SCAN binds trivalent Yb too weakly, by about 0.6 eV for each Yb atom beyond its usual error, and divalent YbCl₂ by 0.4, in our tests against measurement. It also puts Yb's filled 4f levels too high, which narrows the gap of a compound of divalent Yb or closes it.", "The ground state's two gaps alone don't show whether spin–orbit coupling has inverted the bands.", "r²SCAN+U can choose the wrong magnetic order, or give one to a crystal that really has none."], "caution": "Some of these results are doubtful; see the notes after them.", "structure": {"cell": {"a": 6.481, "b": 8.532, "c": 4.613, "beta": 99.16}, "sites": [["Yb", "2a", 0, 0, 0], ["Mn", "2a", 0, 0.6184, 0], ["Si", "4c", 0.2253, 0.2911, 0.4155], ["O", "2b", 0, 0.2344, 0.5], ["O", "4c", 0.1172, 0.8016, 0.2757], ["O", "4c", 0.2121, 0.4522, 0.2295], ["O", "4c", 0.2281, 0.6397, 0.7882]], "relaxed_in": "r²SCAN+U (U = 1.7 eV on Mn)", "starting_structure": "a calculated one from the Alexandria database"}, "values": {"sites": {"Yb": {"Vzz_1e21_V_per_m2": null}, "Mn": {"Vzz_1e21_V_per_m2": 5.98, "asymmetry": 0.03, "Vzz_axis": "towards a neighbouring O", "isotope": "55Mn", "quadrupole_coupling_size_MHz": 47.7, "highest_NQR_line_MHz": 14.3}, "Si": {"Vzz_1e21_V_per_m2": 2.6, "asymmetry": 0.79}, "O1": {"Vzz_1e21_V_per_m2": 7.64, "asymmetry": 0.31, "isotope": "17O", "quadrupole_coupling_size_MHz": 4.73, "highest_NQR_line_MHz": 1.39}, "O2": {"Vzz_1e21_V_per_m2": 5.92, "asymmetry": 0.92, "isotope": "17O", "quadrupole_coupling_size_MHz": 3.66, "highest_NQR_line_MHz": 0.982}, "O3": {"Vzz_1e21_V_per_m2": 5.86, "asymmetry": 0.81, "isotope": "17O", "quadrupole_coupling_size_MHz": 3.63, "highest_NQR_line_MHz": 0.99}, "O4": {"Vzz_1e21_V_per_m2": 6.63, "asymmetry": 0.63, "isotope": "17O", "quadrupole_coupling_size_MHz": 4.11, "highest_NQR_line_MHz": 1.15}}}, "ground_state": {"method": "r²SCAN+U", "program": "dft", "energy_above_hull_meV_per_atom": 52, "magnetic_order": "ferromagnetic", "kind_of_order_is_decided_in_this_method": false}, "notes_on_the_results": {"notes": ["In 10²¹ V/m², Vzz comes out as −24.9 (asymmetry 0.89) at Yb. That isn't given as a value, since the f shell may be partly filled, and this calculation can't be relied on for which of its orbitals are filled.", "By Löwdin's projections, Mn's d orbitals hold 4.95 electrons, and dxy + dx²−y² − (dxz + dyz)/2 − dz² is +0.44, with z along the axis of Vzz. These counts move charge from anions to cations, so they compare only between sites with like neighbours, and to about 0.03 electron. A positive imbalance makes Vzz more positive, but uneven p orbitals, which aren't counted, often outweigh it.", "At Si, O1, O2, O3 and O4, a coarser mesh of k-points may change the gradient by up to a quarter, or by 0.04 × 10²¹ V/m² where it is small.", "Where the asymmetry is near 1, Vzz's sign and axis say little.", "The remaining notes are on the crystal's structure and ground state.", "The magnetic order is undecided, since the lowest states are too close to rank with confidence.", "The electrons with a U may settle in several states, and this is the lowest that a search found in this cell.", "The ground state's Fermi level lies about 0.2 eV below a gap of about 1.0 eV, with 1 hole between them for every 11 atoms.", "The crystal comes out as a metal with its U, which suits insulators: a U favours moments, and an order of charges or orbitals that would open a gap can be missed."]}, "run_times": {"this_property": ["r²SCAN+U single point with electric field gradients, 2 runs (11 atoms, spin-polarised): 6.1 min (768 k-points) and 10 min (1,536 k-points) on 16 vCPUs (Intel Xeon).", "r²SCAN+U single point (11 atoms, 768 k-points, spin-polarised): 4.2 min on 16 vCPUs (Intel Xeon).", "Together these used 5.6 vCPU-hours."]}}